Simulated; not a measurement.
{"formula": "V5Mo4Re", "space_group": "P4/mmm", "property": "plasma frequency and Fermi velocity", "method": {"name": "r²SCAN", "program": "The DFT code and BoltzTraP2 26.3.1", "known_error": "In our tests on 28 metals, its plasma frequencies missed the measured ones by 13% in the median and were mostly too high, most of all in the magnets Fe and FeSn, at 1.7 and 2.6 times the measured."}, "notes": ["BoltzTraP2 interpolated the bands from 904 irreducible k-points. The sums over the Fermi surface are at 300 K, without spin–orbit coupling. The plasma frequency is Drude's, unscreened. All electrons are taken to have one mean free path λ, which isn't calculated. Correlations that make electrons heavier are left out."], "values": {"plasma_frequency_eV": 6.84, "rms_fermi_velocity_1e5_m_per_s": 6.97, "resistivity_times_mean_free_path_1e-16_ohm_m2": 7.92, "lowest_plasma_frequency_eV": 6.1, "highest_plasma_frequency_eV": 7.18, "resistivity_times_mean_free_path_along_best_axis_1e-16_ohm_m2": 7.17, "resistivity_times_mean_free_path_along_worst_axis_1e-16_ohm_m2": 9.99}, "structure": {"cell": {"a": 3.047, "c": 15.272}, "sites": [["V", "1a", 0, 0, 0], ["V", "2g", 0, 0, 0.2011], ["V", "2g", 0, 0, 0.4018], ["Mo", "2h", 0.5, 0.5, 0.1005], ["Mo", "2h", 0.5, 0.5, 0.3012], ["Re", "1d", 0.5, 0.5, 0.5]], "relaxed_in": "r²SCAN", "starting_structure": "a calculated one from the Alexandria database"}, "ground_state": {"method": "r²SCAN", "program": "dft", "energy_above_hull_meV_per_atom": 9, "magnetic_order": "none"}, "notes_on_the_results": {"notes": ["The plasma frequency is 7.18 eV in the ab plane and 6.10 along c, with a root mean square of 6.84. On their own k-mesh, these sums have 0.52 states per eV and atom at the Fermi level.", "The resistivity times λ is 7.17 × 10⁻¹⁶ Ω m² in the ab plane and 9.99 along c, with a harmonic mean of 7.92."]}, "run_times": {"this_property": ["r²SCAN single point with band energies (10 atoms, 324 k-points, bands at 63 k-points): 9 s on 4 vCPUs (AMD EPYC).", "r²SCAN single point with band energies, 6 runs (10 atoms, 324 k-points): from 9 s (bands at 144 k-points) to 25 s (bands at 904 k-points) on 16 vCPUs (Intel Xeon), summing to 94 s.", "BoltzTraP2, band interpolation and Boltzmann transport, 4 runs (10 atoms): from 7 s (12 bands, 63 irreducible k-points) to 16 s (13 bands, 904 irreducible k-points) on 4 vCPUs (AMD EPYC), summing to 46 s.", "Together these used 29 vCPU-minutes."]}}